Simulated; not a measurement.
{"formula": "Sm3SbO7", "space_group": "Cmcm", "property": "effective masses", "method": {"name": "r²SCAN without spin–orbit coupling or phonons, as the bare bands' conductivity masses, averaged over each edge's carriers at 300 K", "program": "Our DFT code and BoltzTraP2 26.3.1", "known_error": "We have no test with 4f electrons in the core, and in our tests against HSE06 with spin–orbit coupling, r²SCAN's mean masses were 8% off for the electrons of 12 semiconductors and 13% off for the holes of nine, which were mostly too light."}, "notes": ["A carrier's mass is the harmonic mean over directions.", "The distance to the next band is the least at one k-point, among the states within 0.1 eV of the edge.", "Real 4f levels, which are left out, can lie within the gap, and then take the place of a band edge.", "Coordinates of k are in the reciprocal axes of the conventional cell.", "The remaining notes are on the crystal's structure and ground state.", "Sm is calculated as trivalent, with its 4f electrons held in the core, so their moment and levels are left out. Its PAW file is pslibrary's, regenerated with an added f projector that was set by agreement with VASP.", "Sm's empty 4f level may really lie below the conduction band, and narrow the gap.", "The gap in r²SCAN is usually too narrow, unless a real 4f level lies inside it.", "The ground state's values with spin–orbit coupling are our DFT code's without it, plus the changes that VASP finds in r²SCAN, since our DFT code can't add it with our PAW files that hold 4f electrons in the core."], "structure": {"cell": {"a": 7.566, "b": 10.726, "c": 7.614}, "sites": [["Sm", "4a", 0, 0, 0], ["Sm", "8g", 0.2338, 0.2667, 0.25], ["Sb", "4b", 0, 0.5, 0], ["O", "4c", 0, 0.1353, 0.25], ["O", "4c", 0, 0.4362, 0.25], ["O", "4c", 0, 0.8703, 0.25], ["O", "16h", 0.1925, 0.3772, 0.5289]], "relaxed_in": "r²SCAN", "starting_structure": "a calculated one from the Materials Project"}, "values": {"electron_mass_mₑ": 0.58, "electron_masses_by_direction_mₑ": {"along a": 0.56, "along c": 0.58, "along b": 0.59}, "electron_density_of_states_mass_mₑ": 0.56, "effective_density_of_conduction_states_at_300_K_per_cm3": 1.1e+19, "conduction_bottom_at": "Γ", "distance_to_the_next_conduction_band_eV": 1.4, "hole_mass_mₑ": 1.6, "hole_masses_by_direction_mₑ": {"along a": 0.79, "along b": 3.2, "along c": 3.9}, "hole_density_of_states_mass_mₑ": 2.1, "effective_density_of_valence_states_at_300_K_per_cm3": 7.4e+19, "valence_top_at": "zone-boundary point k = (0, 1, 0)", "distance_to_the_next_valence_band_eV": 0.06}, "ground_state": {"method": "r²SCAN", "program": "our DFT code", "energy_above_hull_meV_per_atom": 0, "magnetic_order_without_4f_moments": "none"}, "run_times": {"this_property": ["Our DFT code, r²SCAN single point with band energies, 5 runs (22 atoms, 36 k-points): from 14 s (bands at 42 k-points) to 22 s (bands at 320 k-points) on 16 vCPUs (AMD EPYC), summing to 95 s.", "BoltzTraP2, band interpolation and Boltzmann transport (22 atoms, 5 bands, 463 irreducible k-points): 3 s on 4 vCPUs (AMD EPYC).", "Together these used 26 vCPU-minutes."]}}